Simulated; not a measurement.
{"material": "amorphous Zr₂Al₂O₇", "defect": "Y in place of Zr", "method": "These results are calculated by density functional theory, in the hybrid HSE06 unless a key names another functional. The film is modelled by 6 periodic cells, with no surface, which were chosen from 8 for a low energy and a wide gap. First the learned potential PET-MAD-S 1.6 quenched them from the melt at about 60 K/ps, with springs to keep hot anions from pairing. r²SCAN then aged each by keeping whichever of over 100 local disturbances lowered it, and r²SCAN+rVV10 relaxed it to zero stress. Plain r²SCAN then relaxed its atoms once more. Each site is a random Zr atom of a cell. The film only relaxes about the defect, and isn't melted or annealed with it, so an impurity that was there during growth may be bonded otherwise. Our plane-wave PAW DFT code relaxed each charge at fixed volume and spin, first in r²SCAN (500 eV) from distorted starts and from the neighbouring charges' structures, and then in HSE06 (450 eV) from the best of those, at Γ. Spin–orbit coupling and zero-point motion are left out. Charged cells have Kumagai and Oba's correction, and vertical levels that of Gake et al., both in our own code, with the film's dielectric constants from perturbation theory in r²SCAN, at Γ in one to three of its cells.", "known_error": "In our tests, mostly on vacancies, H and main-group guests in oxides and nitrides, a site's thermodynamic level in HSE06 moved by 0.05 eV in VASP at the same structures (root mean square), by 0.2 in a cell four times as large, and by 0.2 with 60% more starts, which moved a mean of six sites by 0.1. Most hardly moved, and a few by 1 eV or more. Those starts moved HSE06's vertical levels by 0.4 eV, and formation energies in both HSE06 and r²SCAN by 0.2, apart from two sites in Si₃N₄. Where we compared them, HSE06's gaps of such cells lay from about 1.5 eV under measured ones (SiO₂ and AlN) to about 1 over (Nb₂O₅), so whether a level near an edge is in a real film's gap isn't settled.", "check_against_measurements": "In HSE06, eleven vertical levels in amorphous oxides were 0.9 eV from measured absorption, photoemission and detrapping energies (root mean square), which misses our bar of 0.6, though an absorption also has the attraction that these leave out. The error in a change was 1.2 eV, against 2.1 for predicting none. HSE06's thermodynamic levels in two silicate glasses failed against redox potentials in melts: under 80% of pairs were in order, and changes were worse than predicting none. A melt compensates each charge and these cells don't, and the errors follow the defect's charge, by about 1 eV for each unit.", "definitions": "A level is the Fermi level at which two relaxed charges are equal in energy, whatever barrier lies between them. A vertical level keeps the atoms of its first charge, and has no attraction between electron and hole. Each method's edges are its own highest filled and lowest empty levels of the same cell with nothing added. They can be tail states, and they and the film's own traps can lie on the miscoordinated atoms that a fast quench leaves. U is the level at which a charge gains an electron less that at which it loses one. It is given only at sites where every carrier is on or beside the defect, and the spin on the Y changes in both steps with no bond between anions made or broken, so its mean needn't be the difference of the mean levels. A carrier counts as spread if under about half of it lies in a sphere of 15 atoms' volume. So small a cell can't hold a shallow, hydrogen-like state. A state with no unpaired electron is spin-restricted. Each method has its own state of each charge, which is the lowest that it found, except that one with a spread carrier has to be 0.7 eV lower to count, and one with a carrier trapped elsewhere 0.5 eV. Charges that weren't tried can be lower, as the film itself can trap further carriers. A bond is any contact within 0.45 Å of the covalent radii's sum that no third atom bridges at over 80°. Formation energies have the Fermi level at the method's own valence edge, and exchange atoms with hcp Y and ω-Zr. They leave out what the glass itself gained, where undoing the defect shows a gain. If the Y held all the change, its formal valence would be the charge plus 4. An atom's spin or share is that in its Voronoi cell.", "charges_tried": ["0", "−1"], "site": "5 of 6", "place_angstrom": [5.53, 8.5, 3.76], "bonds_of_the_Zr_that_was_there_in_r2scan": "O at 2.00, O at 2.09, O at 2.10, O at 2.18, O at 2.19, O at 2.40, O at 2.76, O at 2.77 Å", "the_host_cells_atoms_by_number_of_bonds_in_r2scan": {"Al": {"4": 6, "5": 8, "6": 6}, "O": {"2": 1, "3": 45, "4": 22, "5": 2}, "Zr": {"5": 1, "6": 5, "7": 12, "8": 2}}, "structure_before_relaxing_made_from_the_r2scan_host": {"lattice_angstrom": [[10.869, -0.009, 0.049], [-0.009, 10.993, -0.006], [0.049, -0.006, 10.431]], "positions_angstrom": {"Al1": [4.54, 2.2, 2.85], "Al2": [7.23, 6.58, 1.4], "Al3": [8.77, 4.85, 7.53], "Al4": [7.01, 7.08, 8.87], "Al5": [2.07, 6.8, 0.19], "Al6": [7.71, 7.57, 6.02], "Al7": [2.4, 2.73, 5.15], "Al8": [10.61, 6.17, 1.85], "Al9": [3.78, 3.19, 8.09], "Al10": [0.81, 1.35, 6.95], "Al11": [2.2, 9.69, 9.17], "Al12": [6.32, 4.21, 2.94], "Al13": [1.89, 7.08, 7.37], "Al14": [0.9, 4.27, 7.18], "Al15": [6.48, 4.08, 9.86], "Al16": [10.73, 0.27, 9.33], "Al17": [2.63, 1.6, 0.32], "Al18": [9.0, 5.16, 4.29], "Al19": [6.86, 0.26, 3.56], "Al20": [4.09, 6.06, 8.89], "O21": [10.3, 10.08, 3.22], "O22": [1.22, 5.75, 6.29], "O23": [7.69, 0.36, 1.95], "O24": [5.91, 7.18, 5.48], "O25": [10.47, 1.78, 8.33], "O26": [1.42, 1.98, 3.73], "O27": [4.53, 3.98, 2.56], "O28": [4.63, 10.39, 7.67], "O29": [9.18, 8.86, 5.87], "O30": [0.25, 7.78, 7.9], "O31": [10.21, 2.39, 2.43], "O32": [8.55, 1.32, 4.14], "O33": [1.42, 8.1, 5.55], "O34": [4.32, 8.1, 2.23], "O35": [5.29, 10.44, 3.0], "O36": [7.63, 3.9, 8.44], "O37": [5.32, 7.36, 8.68], "O38": [1.88, 6.07, 2.02], "O39": [0.51, 9.73, 10.02], "O40": [10.82, 4.63, 1.04], "O41": [3.54, 6.63, 4.18], "O42": [6.42, 0.64, 5.35], "O43": [9.19, 2.91, 10.43], "O44": [3.74, 6.48, 6.97], "O45": [0.26, 7.19, 0.34], "O46": [8.87, 6.48, 2.0], "O47": [2.47, 8.55, 0.35], "O48": [7.41, 9.53, 4.18], "O49": [6.85, 8.86, 7.02], "O50": [2.08, 10.28, 2.38], "O51": [0.95, 1.31, 10.34], "O52": [6.52, 2.17, 9.91], "O53": [3.2, 10.86, 10.04], "O54": [3.78, 2.18, 9.52], "O55": [10.35, 4.6, 8.26], "O56": [3.42, 3.81, 6.41], "O57": [3.84, 1.22, 1.6], "O58": [3.95, 1.98, 4.45], "O59": [6.32, 2.14, 3.16], "O60": [8.75, 4.31, 5.85], "O61": [2.49, 1.23, 6.31], "O62": [0.74, 2.95, 6.05], "O63": [5.01, 1.94, 7.36], "O64": [8.09, 3.92, 3.42], "O65": [10.67, 5.2, 3.64], "O66": [2.02, 3.2, 0.94], "O67": [2.32, 4.39, 4.16], "O68": [6.96, 5.92, 10.2], "O69": [0.12, 7.64, 2.97], "O70": [9.61, 9.98, 8.11], "O71": [7.2, 0.06, 8.56], "O72": [9.12, 0.4, 10.19], "O73": [4.91, 4.48, 8.81], "O74": [3.83, 6.16, 0.27], "O75": [8.26, 1.65, 6.8], "O76": [1.89, 3.52, 8.45], "O77": [9.44, 9.06, 1.13], "O78": [2.25, 6.23, 8.94], "O79": [1.17, 10.76, 7.96], "O80": [8.04, 6.51, 7.5], "O81": [5.61, 10.26, 0.19], "O82": [6.89, 3.91, 1.23], "O83": [6.0, 4.2, 4.88], "O84": [10.73, 0.31, 5.83], "O85": [6.07, 6.02, 2.65], "O86": [2.76, 8.61, 7.89], "O87": [4.41, 9.47, 5.24], "O88": [7.09, 8.33, 1.95], "O89": [8.47, 6.82, 4.56], "O90": [7.97, 8.31, 9.63], "Zr91": [5.14, 0.71, 9.17], "Zr92": [10.55, 0.92, 3.88], "Zr93": [4.37, 0.57, 5.95], "Zr94": [3.9, 10.02, 1.46], "Zr95": [7.96, 10.5, 6.7], "Zr96": [8.28, 1.89, 8.83], "Zr97": [4.37, 5.26, 5.45], "Zr98": [0.68, 9.19, 1.63], "Zr99": [0.15, 9.37, 6.51], "Zr100": [9.99, 8.29, 9.5], "Zr101": [1.05, 3.66, 2.59], "Zr102": [7.61, 10.09, 0.36], "Zr103": [0.35, 3.29, 9.92], "Zr104": [8.88, 8.44, 3.13], "Zr105": [4.71, 8.46, 6.99], "Zr106": [7.42, 2.65, 5.23], "Zr107": [8.27, 2.4, 1.75], "Zr108": [3.98, 5.94, 2.19], "Zr109": [1.43, 6.46, 4.34], "Y110": [5.53, 8.5, 3.76]}}, "gap_in_hse06_ev": 4.98, "gap_in_r2scan_ev": 3.8, "levels": [{"charges": "0/−1", "above_valence_edge_in_hse06_ev": 0.59, "below_conduction_edge_in_hse06_ev": 4.38, "above_valence_edge_in_r2scan_ev": 0.01, "notes_on_hse06": ["Here the spin changes on the atoms beside the Y, and hardly on the Y itself."]}], "vertical_levels": [{"from_charge": "0", "to_charge": "−1", "above_valence_edge_in_hse06_ev": 2.2, "below_conduction_edge_in_hse06_ev": 2.78}], "states_in_hse06": [{"charge": "0", "unpaired_electrons": 1, "carriers": "on or beside the defect", "lowest_of_the_charges_tried_at_fermi_levels": "below 0.59 eV", "formation_energy_in_r2scan_ev": 2.07, "bonds_of_the_added_Y": "O at 2.13, O at 2.27, O at 2.30, O at 2.35, O at 2.35, O at 2.37, O at 2.55, O at 2.77 Å", "atoms_with_most_spin": [{"atom": "O35", "spin": 0.79, "from_the_added_atom_angstrom": 2.3, "bonds": "Al at 1.92, Zr at 2.30, Y at 2.35 Å"}, {"atom": "O87", "spin": 0.13, "from_the_added_atom_angstrom": 2.3, "bonds": "Zr at 2.07, Zr at 2.16, Y at 2.27 Å"}], "other_minima": [{"uncorrected_energy_over_this_in_hse06_ev": -0.27, "unpaired_electrons": 1, "carriers": "some trapped elsewhere in the film"}, {"uncorrected_energy_over_this_in_hse06_ev": 0.24, "unpaired_electrons": 1}, {"uncorrected_energy_over_this_in_hse06_ev": 0.47, "unpaired_electrons": 1}], "unpaired_electrons_tried_in_either_method": [1], "starts": {"HSE06": 4, "r²SCAN": 10}, "largest_force_ev_per_angstrom": 0.042, "relaxed_positions_of_atoms_that_moved_over_0.15_angstrom": {"O24": [5.91, 7.03, 5.66], "O48": [7.55, 9.61, 4.16], "Y110": [5.65, 8.28, 3.75]}}, {"charge": "−1", "unpaired_electrons": 0, "lowest_of_the_charges_tried_at_fermi_levels": "above 0.59 eV", "formation_energy_in_r2scan_ev": 2.08, "correction_included_in_hse06_ev": 0.09, "bonds_of_the_added_Y": "O at 2.13, O at 2.22, O at 2.24, O at 2.37, O at 2.39, O at 2.40, O at 2.73, O at 2.81 Å", "unpaired_electrons_tried_in_either_method": [0], "starts": {"HSE06": 1, "r²SCAN": 8}, "largest_force_ev_per_angstrom": 0.053, "relaxed_positions_of_atoms_that_moved_over_0.15_angstrom": {"Al6": [7.39, 7.21, 6.1], "Al18": [8.95, 5.3, 4.17], "O21": [10.4, 10.25, 3.09], "O24": [5.72, 6.91, 5.62], "O29": [9.49, 9.08, 5.4], "O43": [9.21, 2.67, 10.45], "O46": [8.88, 6.41, 2.23], "O48": [7.53, 9.79, 4.16], "O49": [6.9, 8.8, 6.73], "O70": [9.5, 9.8, 7.81], "O71": [7.11, 0.12, 8.21], "O72": [9.1, 0.06, 9.97], "O75": [8.35, 1.7, 6.68], "O89": [8.33, 6.91, 4.65], "Zr95": [7.99, 10.46, 6.39], "Zr96": [8.26, 1.75, 8.73], "Zr100": [9.94, 8.46, 9.45], "Zr102": [7.61, 9.98, 0.55], "Zr104": [9.0, 8.58, 3.32]}}]}